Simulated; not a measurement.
{"formula": "Rb4OsO4", "space_group": "I4/m", "property": "orbital make-up of the electronic states", "method": {"name": "r²SCAN, with Löwdin's projections of the states", "program": "our DFT code", "known_error": "In our tests on 61 crystals, our DFT code and VASP agreed within 0.05 eV on a centre and 1 point on a share nine times in ten, but another choice of orbitals often changes a share by 10 to 60% of itself, and typically moves a centre by 0.1 eV, or by 0.3 for an early metal's d and 0.7 for a metal's p."}, "notes": ["Our DFT code projects the states on free atoms' orbitals, made orthogonal by Löwdin's method, and our own script averages over energy, so counts and shares are approximate.", "A shell's centre is the mean energy of the middle 80% of its filled states, over all its element's atoms, and its marks are the means around their 10% and 90% points. Its count includes its share of the bonds, so a formally empty shell has one too.", "What a shell has below the lowest energy that is counted, as in the 2s bands of N, O and F, is left out, so its count can be short.", "Energies are from the valence-band top, and states are counted down to −12 eV, or −17 for Rb 4p. A shell may have gaps between its marks, so its centre is a mean and needn't be a level. Weight in a distant band can pull a mark far out, and the centre too.", "The shares of the highest filled and the lowest empty state are means over any states that are degenerate with them. Those within 0.3 eV can differ, since a flatter band nearby can outweigh that state.", "The rest of the states lies in shells that aren't named, such as most elements' outer s, or in no orbital, as between the atoms. Most metals' empty p shells aren't projected on, so their neighbours' counts and shares take in part of that weight.", "These states are calculated without spin–orbit coupling, which would split Os 5d and Rb 4p.", "The remaining notes are on the crystal's structure and ground state.", "With spin–orbit coupling a gap in r²SCAN is usually too narrow, so it needn't be nearer the real one than the gap without.", "The magnetic orders were compared without spin–orbit coupling, which is strong on Os, and can change which is lowest.", "r²SCAN can choose the wrong magnetic order, or give one to a crystal that really has none."], "caution": "The crystal's structure or ground state is in some doubt; see the notes after the results.", "values": {"filled_shells": {"Rb 4p": {"electrons_per_atom": 5.9, "centre_eV": -11.73, "lower_mark_eV": -12.2, "upper_mark_eV": -11.4}, "Os 5d": {"electrons_per_atom": 5.7, "centre_eV": -3.54, "lower_mark_eV": -5.8, "upper_mark_eV": 0.0}, "O 2p": {"electrons_per_atom": 5.1, "centre_eV": -3.32, "lower_mark_eV": -5.6, "upper_mark_eV": -1.6}}, "shares_within_0.3_eV_of_the_valence_band_top_percent": {"Os 5d": 50, "O 2p": 46, "the rest": 4}, "shares_within_0.3_eV_of_the_conduction_band_bottom_percent": {"Os 5d": 52, "O 2p": 41, "the rest": 8}, "shares_of_the_highest_filled_state_percent": {"Os 5d": 50, "O 2p": 46, "the rest": 3}, "shares_of_the_lowest_empty_state_percent": {"Os 5d": 51, "O 2p": 39, "the rest": 9}}, "structure": {"cell": {"a": 8.12, "c": 5.68}, "sites": [["Rb", "8h", 0.2067, 0.4071, 0], ["Os", "2a", 0, 0, 0], ["O", "8h", 0.0709, 0.777, 0]], "relaxed_in": "r²SCAN", "starting_structure": "a calculated one from the Alexandria database"}, "ground_state": {"method": "r²SCAN", "program": "our DFT code", "energy_above_hull_meV_per_atom": 0, "magnetic_order": "antiferromagnetic"}, "notes_on_the_results": {"notes": ["The highest energy at which Rb 4p holds most of the states is −11.24 eV, and the next band begins 5.00 eV above that.", "The remaining notes are on the crystal's structure and ground state.", "Without a U, the gap in r²SCAN of a compound with moments on an open d shell can be several times too narrow."]}, "run_times": {"this_property": ["Our DFT code, r²SCAN single point with density of states (18 atoms, 48 k-points, 486-point k-mesh for the density of states, spin-polarised): 4.0 min on 16 vCPUs (Intel Xeon)."]}}